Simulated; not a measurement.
{"formula": "InAlAs2", "space_group": "R3m", "property": "point defect", "of": {"defect": "Al on In's site"}, "method": {"name": "r²SCAN+rVV10 supercell at one k-point, searched from several starting structures in PBEsol, corrected for its size, and set against HSE06's band edges", "program": "VASP 6.6.1, with our DFT code for the band edges and the permittivity, and pydefect 0.10.1 for the correction", "known_error": "This sort of defect wasn't checked systematically, but donors' levels deeper than 0.1 eV were 0.4 eV from measured ones on average, and anion vacancies' 0.6 eV; formation energies were 0.5 eV off for Schottky and Frenkel pairs, nearly all in halides, and a like calculation of neutral oxygen vacancies was 0.8 eV off."}, "notes": ["Charges from +2 to −2 were calculated, in a supercell of 48 atoms whose images lie 11.0 Å apart. There, at one mean-value k-point, away from Γ, VASP relaxed 13 defect structures with PBEsol, and then, with r²SCAN+rVV10, the best at each charge that the defect held. A relaxation stops, often at its first step in the second functional, once it is predicted to gain under 4 meV more in the first or 8 meV in the second, and that gain is counted. One that runs out of steps may have up to 50 meV left. The size correction (after Kumagai and Oba) uses a static permittivity of 12.2.", "An electron that might trap itself beside it wasn't sought. Only the nearest neighbours are listed, so longer bonds may be left out."], "caution": "The crystal's structure or ground state is in some doubt; see the notes after the results.", "structure": {"cell": {"a": 4.149, "c": 20.368}, "sites": [["In", "3a", 0, 0, 0], ["Al", "3a", 0, 0, 0.4989], ["As", "3a", 0, 0, 0.1293], ["As", "3a", 0, 0, 0.6186]], "relaxed_in": "r²SCAN+rVV10", "starting_structure": "a guess, made by putting other elements into another crystal's structure, and relaxing or resizing it with learned potentials"}, "values": {"host_band_gap_eV": 1.38, "stable_charges": [0], "transition_levels": [], "formation_energy_with_fermi_level_at_valence_band_top_eV": {"0": -0.1}, "formation_energy_with_fermi_level_in_mid_gap_eV": -0.1, "growth_for_these_energies": {"favours_the_defect": "most", "chemical_potentials_from_elements_at_0_K_eV": {"Al": -0.49, "In": 0.0}, "in_equilibrium_with": ["the phases into which the crystal would decompose, in its place", "solid AlAs from the Materials Project"]}}, "ground_state": {"method": "r²SCAN+rVV10", "program": "our DFT code", "energy_above_hull_meV_per_atom": 25, "magnetic_order": "none"}, "notes_on_the_results": {"notes": ["Aligned by the mean electrostatic potential, HSE06's valence-band top lies 0.18 eV below r²SCAN+rVV10's, and its conduction-band bottom 0.11 eV above r²SCAN+rVV10's, whose gap is 1.09 eV with the supercell's settings. Unless it is said below, a deep level stays put while those edges move, so its depth changes by that edge's shift.", "The defect is neutral at every Fermi level, with no level in the gap.", "At a charge of 0, it has 4 As at 2.43 to 2.49 Å, where In had 4 As at 2.59 to 2.63 Å.", "These energies put the crystal 24 meV per atom above its competing phases of other formulas, which is within the functional's error, so it is taken as level with them, which narrows the chemical potentials' range or fixes them.", "The remaining notes are on the crystal's structure and ground state.", "The crystal lies 25 meV per atom above another structure of this formula, one from Alexandria in space group I-42d.", "At its size, the gap in r²SCAN+rVV10 is typically 20 to 40% too narrow, by our tests, and can be under half the real one."]}, "run_times": {"this_property": ["Our DFT code, r²SCAN single point, 2 runs (4 atoms): 5 s (108 k-points) and 5 s (392 k-points) on 4 vCPUs (AMD EPYC).", "Our DFT code, r²SCAN single point with band energies, 3 runs (4 atoms): from 5 s (108 k-points, bands at 68 k-points) to 6 s (196 k-points, bands at 4 k-points) on 4 vCPUs (AMD EPYC), summing to 17 s.", "Our DFT code, HSE06 single point with band energies (4 atoms, 196 k-points, bands at 1 k-point): 26 s on 16 vCPUs (AMD EPYC).", "Our DFT code, r²SCAN DFPT Γ-point phonons, permittivity and Born charges with their ground state (4 atoms, 256 k-points, 1,372-point k-mesh for the density and further k-points of its own for the field's response): 38 s on 16 vCPUs (AMD EPYC).", "pydefect, finite-size charge corrections, 12 runs: 2 s each on 4 vCPUs (Intel Xeon), summing to 24 s.", "Its runs, timed or not, include those on the perfect crystal, and any on an element, but not those behind its hull of competing phases."]}}